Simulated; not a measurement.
{"formula": "VH2P3O10", "space_group": "P2_1/c", "property": "orbital make-up of the electronic states", "method": {"name": "r²SCAN+U (U = 1 eV on V), with Löwdin's projections of the states", "program": "our DFT code", "known_error": "In our tests on eleven compounds of Cr to Ni, VASP's U, which acts on other orbitals than our DFT code's, gave the d states 1 to 9 points more of the valence edge, in one made the lowest empty state another band's, and moved the d states' centre up by up to 0.4 eV and the anion's p down by up to 0.6 in the five where those were compared, while another choice of orbitals often changes a share by 10 to 60% of itself."}, "notes": ["Our DFT code projects the states on free atoms' orbitals, made orthogonal by Löwdin's method, and our own script averages over energy, so counts and shares are approximate.", "A shell's centre is the mean energy of the middle 80% of its filled states, over all its element's atoms, and its marks are the means around their 10% and 90% points. Its count includes its share of the bonds, so a formally empty shell has one too.", "Energies are from the valence-band top, and states are counted down to −12 eV. A shell may have gaps between its marks, so its centre is a mean and needn't be a level. Weight in a distant band can pull a mark far out, and the centre too.", "The U lowers the filled states of the shell that it acts on and raises the empty ones, so these figures depend on its size.", "The shares of the highest filled and the lowest empty state are means over any states that are degenerate with them. Those within 0.3 eV can differ, since a flatter band nearby can outweigh that state.", "The rest of the states lies in shells that aren't named, such as most elements' outer s, or in no orbital, as between the atoms. Most metals' empty p shells aren't projected on, so their neighbours' counts and shares take in part of that weight.", "The remaining notes are on the crystal's structure and ground state.", "In our tests on oxides, the gap in r²SCAN with a U missed measured ones by 0.5 eV on average, and was about as often too wide as too narrow.", "r²SCAN+U can choose the wrong magnetic order, or give one to a crystal that really has none."], "caution": "Some of these results are doubtful; see the notes after them.", "structure": {"cell": {"a": 7.393, "b": 8.873, "c": 12.409, "beta": 113.28}, "sites": [["V", "4e", 0.25, 0.0716, 0.2086], ["H", "4e", 0.2452, 0.6812, 0.8874], ["H", "4e", 0.2191, 0.1432, 0.4424], ["P", "4e", 0.1455, 0.1083, 0.7934], ["P", "4e", 0.2112, 0.6191, 0.4782], ["P", "4e", 0.3509, 0.1094, 0.6329], ["O", "4e", 0.0086, 0.1396, 0.076], ["O", "4e", 0.0713, 0.5761, 0.7506], ["O", "4e", 0.2021, 0.2283, 0.3169], ["O", "4e", 0.2005, 0.0857, 0.5054], ["O", "4e", 0.2278, 0.0411, 0.7039], ["O", "4e", 0.2626, 0.0202, 0.9105], ["O", "4e", 0.3038, 0.5827, 0.6056], ["O", "4e", 0.3201, 0.7422, 0.9564], ["O", "4e", 0.3974, 0.2272, 0.1652], ["O", "4e", 0.4717, 0.5109, 0.8417]], "relaxed_in": "r²SCAN+U (U = 1 eV on V)", "starting_structure": "a measured one from the Crystallography Open Database"}, "values": {"filled_shells": {"V 3d": {"electrons_per_atom": 3.0, "centre_eV": -2.27, "lower_mark_eV": -7.1, "upper_mark_eV": -0.1}, "H 1s": {"electrons_per_atom": 0.3, "centre_eV": -9.24, "lower_mark_eV": -11.1, "upper_mark_eV": -5.8}, "P 3p": {"electrons_per_atom": 1.0, "centre_eV": -7.23, "lower_mark_eV": -10.2, "upper_mark_eV": -4.0}, "O 2p": {"electrons_per_atom": 4.9, "centre_eV": -4.81, "lower_mark_eV": -8.6, "upper_mark_eV": -2.6}}, "shares_within_0.3_eV_of_the_valence_band_top_percent": {"V 3d": 76, "O 2p": 20, "P 3p": 1, "the rest": 2}, "shares_within_0.3_eV_of_the_conduction_band_bottom_percent": {"V 3d": 86, "O 2p": 11, "P 3p": 2, "the rest": 2}, "shares_of_the_highest_filled_state_percent": {"V 3d": 73, "O 2p": 25, "P 3p": 1, "the rest": 2}, "shares_of_the_lowest_empty_state_percent": {"V 3d": 87, "O 2p": 9, "P 3p": 2, "the rest": 2}, "other_spins_edge_below_the_valence_band_top_eV": 2.17, "other_spins_edge_above_the_conduction_band_bottom_eV": 1.28, "top_and_bottom_have_opposite_spins": false}, "ground_state": {"method": "r²SCAN+U", "program": "our DFT code", "energy_above_hull_meV_per_atom": 0, "magnetic_order": "ferromagnetic", "kind_of_order_is_decided_in_this_method": false}, "notes_on_the_results": {"notes": ["What a shell has below the lowest energy that is counted, as in the 2s bands of N, O and F, is left out, so its count can be short. That limit may run through a band here, so the marks and centres of H 1s and P 3p may depend on it.", "The remaining notes are on the crystal's structure and ground state.", "The magnetic order is undecided, since the lowest states are too close to rank with confidence.", "The gap depends on the order: in r²SCAN+U and on the same k-points, another state, with opposed spins and no net moment, has a gap that is 0.05 eV wider.", "The electrons with a U may settle in several states, and this is the lowest that a search found in this cell."]}, "run_times": {"this_property": ["Our DFT code, r²SCAN+U single point with density of states (64 atoms, 36 k-points, 280-point k-mesh for the density of states, spin-polarised): 7.2 min on 16 vCPUs (AMD EPYC)."]}}